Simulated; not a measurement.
{"formula": "Co3Al2Si3", "space_group": "P-1", "property": "orbital make-up of the electronic states", "method": {"name": "r²SCAN, with Löwdin's projections of the states", "program": "our DFT code", "known_error": "In our tests on 61 crystals, our DFT code and VASP agreed within 0.05 eV on a centre and 1 point on a share nine times in ten, but another choice of orbitals often changes a share by 10 to 60% of itself, and typically moves a centre by 0.1 eV, or by 0.3 for an early metal's d and 0.7 for a metal's p."}, "notes": ["Our DFT code projects the states on free atoms' orbitals, made orthogonal by Löwdin's method, and our own script averages over energy, so counts and shares are approximate.", "A shell's centre is the mean energy of the middle 80% of its filled states, over all its element's atoms, and its marks are the means around their 10% and 90% points. Its count includes its share of the bonds, so a formally empty shell has one too.", "Energies are from the Fermi level, and states are counted down to −12 eV, or −17 for Al 3p and Si 3p. A shell may have gaps between its marks, so its centre is a mean and needn't be a level. Weight in a distant band can pull a mark far out, and the centre too.", "Densities of states are of both spins, and are converged to about 5%, except beside narrow peaks and in dips. Those at the Fermi level are averaged over about 0.1 eV, so beside a steep edge they take in its tail.", "The rest of the states lies in shells that aren't named, such as most elements' outer s, or in no orbital, as between the atoms. Most metals' empty p shells aren't projected on, so their neighbours' counts and shares take in part of that weight.", "The remaining notes are on the crystal's structure and ground state.", "r²SCAN puts the magnetic metals Cr, Fe and Co too low in energy beside many of their compounds, so one that has been made can seem unstable, most of all where that element is among its competing phases."], "caution": "The crystal's structure or ground state is in some doubt; see the notes after the results.", "values": {"filled_shells": {"Co 3d": {"electrons_per_atom": 8.1, "centre_eV": -2.68, "lower_mark_eV": -4.8, "upper_mark_eV": -1.2}, "Al 3p": {"electrons_per_atom": 2.2, "centre_eV": -5.41, "lower_mark_eV": -10.8, "upper_mark_eV": -1.8}, "Si 3p": {"electrons_per_atom": 2.9, "centre_eV": -5.28, "lower_mark_eV": -9.8, "upper_mark_eV": -1.9}}, "states_at_the_fermi_level_per_eV_per_atom": 0.28, "mean_states_per_eV_per_atom_in_ranges_from_the_fermi_level": {"−1.5 to 0 eV": 0.39, "−0.3 to 0 eV": 0.25, "0 to 0.3 eV": 0.39, "0 to 1.5 eV": 0.38}, "shares_at_the_fermi_level_percent": {"Co 3d": 65, "Si 3p": 17, "Al 3p": 9, "the rest": 9}, "states_at_the_fermi_level_per_eV_per_atom_of_its_element": {"Co 3d": 0.49, "Al 3p": 0.1, "Si 3p": 0.12}}, "structure": {"cell": {"a": 4.662, "b": 6.259, "c": 7.346, "alpha": 97.48, "beta": 108.44, "gamma": 103.81}, "sites": [["Co", "2i", 0.0152, 0.2998, 0.4148], ["Co", "2i", 0.1374, 0.3191, 0.0622], ["Co", "2i", 0.3838, 0.0071, 0.2219], ["Al", "2i", 0.0904, 0.65, 0.2767], ["Al", "2i", 0.3956, 0.675, 0.0083], ["Si", "2i", 0.1497, 0.9884, 0.8709], ["Si", "2i", 0.2701, 0.0468, 0.5127], ["Si", "2i", 0.4569, 0.5903, 0.6474]], "relaxed_in": "r²SCAN", "starting_structure": "a guess, made by putting other elements into another crystal's structure, and relaxing or resizing it with learned potentials"}, "ground_state": {"method": "r²SCAN", "program": "our DFT code", "energy_above_hull_meV_per_atom": 113, "magnetic_order": "ferromagnetic", "kind_of_order_is_decided_in_this_method": false}, "notes_on_the_results": {"notes": ["Within 1.5 eV of the Fermi level the density of states, per eV and atom and averaged over about 0.1 eV, is highest (0.71) at the lower end of that range. Within 1.5 eV of the Fermi level it is lowest (0.24) at −0.10 eV.", "The remaining notes are on the crystal's structure and ground state.", "The magnetic order is undecided, since the lowest states are too close to rank with confidence. DFT often gives a metal weak moments that the real one lacks, so this one's may not be real."]}, "run_times": {"this_property": ["Our DFT code, r²SCAN single point with density of states (16 atoms, 324 k-points, 1,760-point k-mesh for the density of states, spin-polarised): 3.5 min on 16 vCPUs (AMD EPYC)."]}}